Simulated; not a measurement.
{"formula": "Ce(TeO3)2", "space_group": "P2_1/c", "property": "Bader charges", "method": {"name": "r²SCAN, with Bader's analysis of the density", "program": "our DFT code", "known_error": "In our tests on over 100 crystals, our DFT code's and VASP's mean charges of an element differed by 0.01 e in the median, and by about 0.3 e at most, in perchlorates, where our DFT code's match a calculation with all the electrons."}, "notes": ["A Bader charge is not an oxidation state: in a salt it's usually smaller, and in an alloy it also counts how the atoms share the space.", "Our own script averages the atoms' charges, and gives any maximum of the density on a bond between two like atoms of a non-metal or metalloid to those atoms.", "The values leave out spin–orbit coupling.", "The remaining notes are on the crystal's structure and ground state.", "The gap in r²SCAN is typically 20 to 30% too narrow, by our tests.", "With spin–orbit coupling a gap in r²SCAN is usually too narrow, so it needn't be nearer the real one than the gap without."], "caution": "The crystal's structure or ground state is in some doubt; see the notes after the results.", "values": {"mean_charges_e": {"Ce": 2.5, "Te": 2.39, "O": -1.21}, "mean_basin_volumes_Å3": {"Ce": 15.4, "Te": 18.2, "O": 14.6}}, "structure": {"cell": {"a": 7.077, "b": 11.184, "c": 8.532, "beta": 124.44}, "sites": [["Ce", "4e", 0.2443, 0.0915, 0.003], ["Te", "4e", 0.2264, 0.0783, 0.4585], ["Te", "4e", 0.3057, 0.7236, 0.5679], ["O", "4e", 0.0305, 0.0204, 0.707], ["O", "4e", 0.0632, 0.2227, 0.3841], ["O", "4e", 0.1133, 0.597, 0.5443], ["O", "4e", 0.3544, 0.0981, 0.3161], ["O", "4e", 0.4714, 0.7517, 0.3311], ["O", "4e", 0.5002, 0.5991, 0.5873]], "relaxed_in": "r²SCAN", "starting_structure": "a measured one from the Crystallography Open Database"}, "ground_state": {"method": "r²SCAN", "program": "our DFT code", "energy_above_hull_meV_per_atom": 0, "magnetic_order": "none"}, "notes_on_the_results": {"notes": ["The remaining notes are on the crystal's structure and ground state.", "The ground state's band edges weren't searched for again with spin–orbit coupling, so its gap with that may be too wide."]}, "run_times": {"this_property": ["Our DFT code, r²SCAN single point with Bader charges (36 atoms, 90 k-points): 64 s on 16 vCPUs (AMD EPYC)."]}}